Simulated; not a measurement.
{"formula": "MgRh2P", "space_group": "Cmcm", "property": "orbital make-up of the electronic states", "method": {"name": "r²SCAN, with Löwdin's projections of the states", "program": "our DFT code", "known_error": "In our tests on 61 crystals, our DFT code and VASP agreed within 0.05 eV on a centre and 1 point on a share nine times in ten, but another choice of orbitals often changes a share by 10 to 60% of itself, and typically moves a centre by 0.1 eV, or by 0.3 for an early metal's d and 0.7 for a metal's p."}, "notes": ["Our DFT code projects the states on free atoms' orbitals, made orthogonal by Löwdin's method, and our own script averages over energy, so counts and shares are approximate.", "A shell's centre is the mean energy of the middle 80% of its filled states, over all its element's atoms, and its marks are the means around their 10% and 90% points. Its count includes its share of the bonds, so a formally empty shell has one too.", "Energies are from the Fermi level, and states are counted down to −12 eV, or −17 for P 3p. A shell may have gaps between its marks, so its centre is a mean and needn't be a level. Weight in a distant band can pull a mark far out, and the centre too.", "Densities of states are of both spins, and are converged to about 5%, except beside narrow peaks and in dips. Those at the Fermi level are averaged over about 0.1 eV, so beside a steep edge they take in its tail.", "The rest of the states lies in shells that aren't named, such as most elements' outer s, or in no orbital, as between the atoms. Most metals' empty p shells aren't projected on, so their neighbours' counts and shares take in part of that weight."], "caution": "The crystal's structure or ground state is in some doubt; see the notes after the results.", "values": {"filled_shells": {"Rh 4d": {"electrons_per_atom": 8.5, "centre_eV": -2.89, "lower_mark_eV": -5.5, "upper_mark_eV": -0.8}, "P 3p": {"electrons_per_atom": 3.5, "centre_eV": -5.56, "lower_mark_eV": -7.2, "upper_mark_eV": -1.8}}, "states_at_the_fermi_level_per_eV_per_atom": 0.38, "mean_states_per_eV_per_atom_in_ranges_from_the_fermi_level": {"−1.5 to 0 eV": 0.66, "−0.3 to 0 eV": 0.48, "0 to 0.3 eV": 0.38, "0 to 1.5 eV": 0.34}, "shares_at_the_fermi_level_percent": {"Rh 4d": 61, "P 3p": 17, "the rest": 22}, "states_at_the_fermi_level_per_eV_per_atom_of_its_element": {"Rh 4d": 0.46, "P 3p": 0.27}}, "structure": {"cell": {"a": 3.069, "b": 10.698, "c": 6.929}, "sites": [["Mg", "4c", 0, 0.0262, 0.25], ["Rh", "8f", 0, 0.3583, 0.0415], ["P", "4c", 0, 0.7586, 0.25]], "relaxed_in": "r²SCAN", "starting_structure": "a calculated one from the Alexandria database"}, "ground_state": {"method": "r²SCAN", "program": "our DFT code", "energy_above_hull_meV_per_atom": 43, "magnetic_order": "none"}, "notes_on_the_results": {"notes": ["Within 1.5 eV of the Fermi level the density of states, per eV and atom and averaged over about 0.1 eV, is highest (0.83) at −0.75 eV. Within 1.5 eV of the Fermi level it is lowest (0.26) at +0.80 eV.", "The remaining notes are on the crystal's structure and ground state.", "The crystal lies 43 meV per atom above another structure of this formula, one from OQMD in space group Pnma."]}, "run_times": {"this_property": ["Our DFT code, r²SCAN single point with density of states (8 atoms, 720 k-points, 4,840-point k-mesh for the density of states): 22 s on 16 vCPUs (AMD EPYC)."]}}